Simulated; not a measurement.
{"formula": "CaMgGeCl6", "space_group": "P4_2nm", "property": "effective masses", "method": {"name": "r²SCAN+rVV10 without spin–orbit coupling or phonons, as the bare bands' conductivity masses, averaged over each edge's carriers at 300 K", "program": "The DFT code and BoltzTraP2 26.3.1", "known_error": "In our tests against HSE06 with spin–orbit coupling, r²SCAN's mean masses were 8% off for the electrons of 12 semiconductors and 13% off for the holes of nine, which were mostly too light."}, "notes": ["A carrier's mass is the harmonic mean over directions.", "The distance to the next band is the least at one k-point, among the states within 0.1 eV of the edge.", "Spin–orbit coupling splits a degenerate valence top, and can make the holes' density-of-states mass lighter.", "Values are capped at 50 mₑ. A heavier mass is only rough, and the interpolation's noise can make it far too light.", "Coordinates of k are in the reciprocal axes of the conventional cell.", "The remaining notes are on the crystal's structure and ground state.", "The gap of a halide in r²SCAN+rVV10 is typically 25 to 35% too narrow, by our tests."], "values": {"electron_mass_mₑ": 0.75, "electron_masses_by_direction_mₑ": {"in the ab plane": 0.5, "along c": "over 50"}, "electron_density_of_states_mass_mₑ": 7.4, "effective_density_of_conduction_states_at_300_K_per_cm3": 5.1e+20, "conduction_bottom_at": "near k = (0.25, 0.25, 0.5)", "distance_to_the_next_conduction_band_eV": 0.0, "hole_mass_mₑ": 1.8, "hole_masses_by_direction_mₑ": {"in the ab plane": 1.2, "along c": 25}, "hole_density_of_states_mass_mₑ": 7.9, "effective_density_of_valence_states_at_300_K_per_cm3": 5.6e+20, "valence_top_at": "R", "distance_to_the_next_valence_band_eV": 0.0}, "structure": {"cell": {"a": 6.178, "c": 11.832}, "sites": [["Ca", "2a", 0, 0, 0], ["Mg", "2a", 0, 0, 0.3336], ["Ge", "2a", 0, 0, 0.6671], ["Cl", "4c", 0.1894, 0.1894, 0.492], ["Cl", "4c", 0.1951, 0.1951, 0.1787], ["Cl", "4c", 0.2103, 0.2103, 0.8315]], "relaxed_in": "r²SCAN+rVV10", "starting_structure": "a calculated one from the Alexandria database"}, "ground_state": {"method": "r²SCAN+rVV10", "program": "dft", "energy_above_hull_meV_per_atom": 54, "magnetic_order": "none"}, "notes_on_the_results": {"notes": ["Electrons, whose edge lies at a point near k = (0.25, 0.25, 0.5): 0.50 mₑ in the ab plane and over 680 along c, with a harmonic mean of 0.75. Their density-of-states mass, with all bands and valleys, is 7.42 mₑ. At the edge's own wavevector, the next band lies 0.40 eV higher. Among the states within 0.1 eV of the edge, that vertical distance falls to zero.", "Two bands meet at the valence top, to within 5 meV."]}, "run_times": {"this_property": ["r²SCAN+rVV10 single point with band energies, 6 runs (18 atoms, 32 k-points): from 14 s (bands at 24 k-points) to 54 s (bands at 320 k-points) on 16 vCPUs, summing to 3.4 min.", "r²SCAN+rVV10 single point with band energies (18 atoms, 32 k-points, bands at 1 k-point): 11 s on 4 vCPUs (Intel Xeon).", "BoltzTraP2, band interpolation and Boltzmann transport (18 atoms, 6 bands, 632 irreducible k-points): 11 s on 4 vCPUs (AMD EPYC).", "Together these used 55 vCPU-minutes."]}}